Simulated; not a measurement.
{"formula": "Ca2Mn2N3", "space_group": "C2/m", "property": "plasma frequency and Fermi velocity", "method": {"name": "r²SCAN", "program": "The DFT code and BoltzTraP2 26.3.1", "known_error": "In our tests on 28 metals, its plasma frequencies missed the measured ones by 13% in the median and were mostly too high, most of all in the magnets Fe and FeSn, at 1.7 and 2.6 times the measured."}, "notes": ["BoltzTraP2 interpolated the bands from 1589 irreducible k-points. The sums over the Fermi surface are at 300 K, without spin–orbit coupling. The plasma frequency is Drude's, unscreened. All electrons are taken to have one mean free path λ, which isn't calculated. Correlations that make electrons heavier are left out.", "These are the figures of the magnetic order that is given, and can change much with that order.", "The remaining notes are on the crystal's structure and ground state.", "r²SCAN can give a metal moments that are too large, or that the real one lacks, and can choose the wrong order."], "caution": "Some of these results are doubtful; see the notes after them.", "structure": {"cell": {"a": 10.729, "b": 3.254, "c": 5.572, "beta": 106.84}, "sites": [["Ca", "4i", 0.3859, 0, 0.6851], ["Mn", "4i", 0.1511, 0, 0.8863], ["N", "2a", 0, 0, 0], ["N", "4i", 0.2837, 0, 0.2407]], "relaxed_in": "r²SCAN", "starting_structure": "a calculated one, made by putting other elements into a structure from the Materials Project or the Crystallography Open Database and relaxing it with the learned potential PET-OMat"}, "values": {"plasma_frequency_eV": 1.87, "rms_fermi_velocity_1e5_m_per_s": 3.79, "resistivity_times_mean_free_path_1e-16_ohm_m2": 53.8, "lowest_plasma_frequency_eV": 0.31, "highest_plasma_frequency_eV": 3.17, "resistivity_times_mean_free_path_along_best_axis_1e-16_ohm_m2": 18.9, "resistivity_times_mean_free_path_along_worst_axis_1e-16_ohm_m2": null}, "ground_state": {"method": "r²SCAN", "program": "dft", "energy_above_hull_meV_per_atom": 10, "magnetic_order": "antiferromagnetic"}, "notes_on_the_results": {"notes": ["The plasma frequency is 3.17 eV along b, 0.63 at 24° from [101] and 0.31 at 12° from [10−1], with a root mean square of 1.87. On their own k-mesh, these sums have 0.12 states per eV and atom at the Fermi level.", "The resistivity times λ is 18.9 × 10⁻¹⁶ Ω m² along b, 451 at 26° from [101] and 1900 at 10° from [10−1], with a harmonic mean of 53.8. A product of over 999 isn't given as a value, since it is only rough, and the k-mesh's noise can make it far too low.", "Its free electrons move almost only along one direction. Such a metal often opens a gap by a Peierls distortion, which needs a larger cell or less symmetry than the relaxation allows.", "The remaining notes are on the crystal's structure and ground state.", "Without a U, r²SCAN may turn an insulating nitride with moments into a metal: in our tests HSE06 opened a gap of over 0.3 eV in 12 of 40 such metals."]}, "run_times": {"this_property": ["r²SCAN single point with band energies, 6 runs (7 atoms, 972 k-points, spin-polarised): from 18 s (bands at 218 k-points) to 29 s (bands at 320 k-points) on 16 vCPUs (AMD EPYC), summing to 2.5 min.", "BoltzTraP2, band interpolation and Boltzmann transport, 3 runs (7 atoms, 4 bands): from 3 s (218 irreducible k-points) to 11 s (1,589 irreducible k-points) on 4 vCPUs (AMD EPYC), summing to 17 s.", "Together these used 42 vCPU-minutes."]}}